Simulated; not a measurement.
{"formula": "TbScGe", "space_group": "I4/mmm", "property": "phonon-limited electrical resistivity", "method": {"name": "An attempt at harmonic phonons and their coupling to the electrons by linear response in r²SCAN, without spin–orbit coupling, and then at the Boltzmann equation, whose result our own script scales to the converged plasma energy", "program": "our DFT code", "known_error": "In our tests it gave 0.35 to 1.6 times the measured resistivities of 37 compounds, and typically 0.85 times, but no crystal in those tests has 4f moments."}, "notes": ["The remaining notes are on the crystal's structure and ground state.", "Tb is calculated as trivalent, with its 4f electrons held in the core, so their moment and levels are left out. Its PAW file is pslibrary's, regenerated with an added f projector that was set by agreement with VASP.", "r²SCAN can give a metal moments that are too large, or that the real one lacks, and can choose the wrong order."], "caution": "Some of these results are doubtful; see the notes after them.", "structure": {"cell": {"a": 4.238, "c": 15.565}, "sites": [["Tb", "4e", 0, 0, 0.1776], ["Sc", "4c", 0, 0.5, 0], ["Ge", "4e", 0, 0, 0.373]], "relaxed_in": "r²SCAN", "starting_structure": "a calculated one from the Materials Project"}, "values": {"resistivity_300K_microohm_cm": null}, "ground_state": {"method": "r²SCAN", "program": "our DFT code", "energy_above_hull_meV_per_atom": 0, "magnetic_order_without_4f_moments": "ferromagnetic"}, "notes_on_the_results": {"notes": ["No value is given. The ground state has moments, which a run in PBEsol didn't keep, and this calculation is of the crystal without them.", "The run for the linear response has 2.6 times as many states at the Fermi level as the ground state's, so its coupling could be that of another state. Relaxed again, its volume is 0.1% larger. The run's numbers follow all the same. They may be far off.", "Our DFT code relaxed the crystal again in r²SCAN, where its volume is 0.1% larger. Linear response gave its harmonic phonons and their coupling to the electrons, on a mesh that stands for a supercell 12 Å wide. The electrons' smearing of 0.4 eV, with which the phonons were calculated, can hide a weak charge-density wave. For the sums over the Fermi surface, the phonons and their coupling were interpolated onto a much denser mesh.", "By the Boltzmann equation, phonons give a perfect crystal 104 μΩ cm at 300 K, as the inverse of its mean conductivity. It is 98.8 in the plane of a and b, and 118 along c.", "Carriers, in r²SCAN: a plasma energy of 2.80 eV, 1.39 states per eV per atom at the Fermi level, and a root mean square speed of 0.22 × 10⁶ m/s. The plasma energy is a root mean square over directions. It is 2.82 in the plane of a and b, and 2.76 along c. The density of states is averaged over much less than 0.1 eV, and a mean over that range differs from it.", "Scattering: λ = 0.66, and λ_tr = 0.72 with each collision counted by how much it turns the current. Half of λ_tr comes from phonons under 12.3 meV. The lifetime, by Drude's formula, is 5.97 fs.", "In μΩ cm, the resistivity is 1207 λ_tr over the square of the plasma energy in eV, times 0.97 for how fully 300 K excites the phonons, and times 0.97 for the rest: the current favours the states that scatter least, and the bands change within kT of the Fermi level. With only the temperature and the phonons' excitation changed, as in Ziman's formula, it rises by 0.355% per K at 300 K, and falls to 18.5 μΩ cm at 77 K, where that formula errs high. Half of the resistivity at 77 K comes from phonons under 10.5 meV.", "The mean free path, weighted by the current, is 1.62 nm. That is so short that a real crystal's resistivity would begin to saturate, below this value. A square wire 8 nm wide along a, the best of three directions at right angles, would have 116 μΩ cm, if its walls scatter every electron diffusely. Wires in other directions may differ: in our two tests on cubic metals, they gave up to 7% more in NiAl, and about twice as much in ReO₃.", "By Drude's formula, the resistivity is scaled from the plasma energy on the Fermi surface's mesh to the converged one. The mean free path isn't scaled, and its change with the mesh isn't given. With an eighth of the points on the mesh for the Fermi surface, the resistivity comes out within 1%, and the wire's differs by 1%. The full mesh's density of states is within 3% of the converged one. The phonons' own mesh wasn't refined. The phonons were calculated directly at none of the wavevectors that would double the primitive cell, so an instability there could be missed.", "The Fermi level lies on a narrow peak, where the density of states is 35% above its mean over about 0.2 eV either way. The smeared phonons don't feel that peak, and scattering would wash it out, so λ may be too high. Spin fluctuations are left out, and if they are strong here they would add to the resistivity. The 4f moments of Tb, which would scatter the carriers too, are left out."]}, "run_times": {"this_property": ["Our DFT code, r²SCAN single point, 2 runs (6 atoms): 6 s (64 k-points) and 15 s (800 k-points) on 4 vCPUs (AMD EPYC).", "Our DFT code, r²SCAN relaxation (6 atoms, 400 k-points, 5 steps): 18 s on 4 vCPUs (AMD EPYC).", "Our DFT code, r²SCAN DFPT electron–phonon coupling with its ground state, Boltzmann resistivity and Eliashberg equations (6 atoms, 243 k-points, 9-point q-mesh, 4,608-point fine k- and q-mesh): 24 min on 16 vCPUs (AMD EPYC).", "Together these used 6.3 vCPU-hours."]}}